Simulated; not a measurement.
{"formula": "Zn2SnSiP4", "space_group": "I-4", "property": "point defect", "of": {"defect": "Zn on Sn's site"}, "method": {"name": "r²SCAN supercell at one k-point, searched from several starting structures in PBEsol, corrected for its size, and set against HSE06's band edges", "program": "VASP 6.6.1, with our DFT code for the band edges and the permittivity, and pydefect 0.10.1 for the correction", "known_error": "This sort of defect wasn't checked systematically, but donors' levels deeper than 0.1 eV were 0.4 eV from measured ones on average, and anion vacancies' 0.6 eV; formation energies were 0.5 eV off for Schottky and Frenkel pairs, nearly all in halides, and a like calculation of neutral oxygen vacancies was 0.8 eV off."}, "notes": ["Charges from 0 to −2 were calculated, in a supercell of 48 atoms whose images lie 10.3 Å apart. There, at one mean-value k-point, away from Γ, VASP relaxed nine defect structures with PBEsol, and then, with r²SCAN, the best at each charge that the defect held. A relaxation stops, often at its first step in the second functional, once it is predicted to gain under 4 meV more in the first or 8 meV in the second, and that gain is counted. One that runs out of steps may have up to 50 meV left. The size correction (after Kumagai and Oba) uses a static permittivity of 12.1.", "The remaining notes are on the crystal's structure and ground state.", "The gap in r²SCAN is typically 20 to 30% too narrow, by our tests."], "caution": "Some of these results are doubtful; see the notes after them.", "structure": {"cell": {"a": 5.512, "c": 10.9}, "sites": [["Zn", "2a", 0, 0, 0], ["Zn", "2c", 0, 0.5, 0.25], ["Sn", "2b", 0, 0, 0.5], ["Si", "2d", 0, 0.5, 0.75], ["P", "8g", 0.2284, 0.2482, 0.8667]], "relaxed_in": "r²SCAN", "starting_structure": "a calculated one from the Open Quantum Materials Database"}, "values": {"host_band_gap_eV": 1.95, "stable_charges": [0, -1, -2], "further_charges_may_be_stable": true, "transition_levels": [{"charges": "0/-1", "above_valence_band_eV": 0.17, "below_conduction_band_eV": 1.78, "kind": "probably a shallow acceptor"}, {"charges": "-1/-2", "above_valence_band_eV": 0.51, "below_conduction_band_eV": 1.44}], "formation_energy_with_fermi_level_at_valence_band_top_eV": {"0": 1.8, "-1": 1.96, "-2": 2.48}, "formation_energy_with_fermi_level_in_mid_gap_eV": 0.53, "growth_for_these_energies": {"favours_the_defect": "most", "chemical_potentials_from_elements_at_0_K_eV": {"Zn": -0.2, "Sn": -0.1}, "in_equilibrium_with": ["the phases into which the crystal would decompose, in its place", "solid ZnSnP₂ from the Materials Project", "solid ZnP₂ from the Materials Project", "solid Zn₃P₂ from the Materials Project"]}, "opposite_growth": {"chemical_potentials_from_elements_at_0_K_eV": {"Zn": -0.89, "Sn": 0.0}, "in_equilibrium_with": ["the phases into which the crystal would decompose, in its place", "solid ZnSnP₂ from the Materials Project", "solid SnP from our own calculations"], "adds_to_formation_energy_eV": 0.8}, "unpaired_electrons": {"0": 0, "-1": 1, "-2": 0}}, "ground_state": {"method": "r²SCAN", "program": "our DFT code", "energy_above_hull_meV_per_atom": 9, "magnetic_order": "none"}, "notes_on_the_results": {"notes": ["Aligned by the mean electrostatic potential, HSE06's valence-band top lies 0.30 eV below r²SCAN's, and its conduction-band bottom 0.17 eV above r²SCAN's, whose gap is 1.48 eV with the supercell's settings. These values leave out spin–orbit coupling, which narrows the ground state's gap by 0.02 eV. Unless it is said below, a deep level stays put while those edges move, so its depth changes by that edge's shift.", "At a charge of 0 and −1 the hole has a wide orbital made of the band's own states, so that hole's energy is counted from the valence-band top, and moves with it from r²SCAN to HSE06.", "At a charge of −2, it has 4 P at 2.37 Å, where Sn had 4 P at 2.51 Å. At a charge of −1, with one unpaired electron and 30% of the atoms' spin on two P, it has 4 P at 2.35 to 2.41 Å, where Sn had 4 P at 2.51 Å. At a charge of 0, it has 4 P at 2.33 to 2.43 Å, where Sn had 4 P at 2.51 Å.", "These energies put the crystal 9 meV per atom above its competing phases of other formulas, which is within the functional's error, so it is taken as level with them, which narrows the chemical potentials' range or fixes them.", "The following capture's numbers are only for information, and aren't settled, since a carrier has a wide orbital, which so small a cell confines. At a charge of −1 the defect can capture an electron from the conduction-band bottom, which frees 1.44 eV. The atoms then move, by 0.9 amu^½ Å in mass-weighted distance, and give 0.09 eV to phonons, so the emission peaks at 1.34 eV. Of that relaxation, 0.04 eV is the correction for the cell's size, mostly for the ions' polarisation beyond it. The motion and its forces are only those within the cell. They relax too little within the cell for the phonons' energy to be told from noise, but by a classical estimate the band is 0.16 eV wide at half its height at 300 K. As it came, that energy is 36 meV, for a Huang–Rhys factor of 2.6, which is only for information. The two states' parabolas cross 4.9 eV up, which is the classical barrier to capture without light. Any error in HSE06's gap passes into these energies.", "No run was made at a positive charge, since the search stops where PBEsol shows no level of the defect's own for more holes, so such a state isn't ruled out.", "With the Fermi level less than 0.71 eV below the conduction-band bottom its energy is below zero, so it would form until it had pushed the Fermi level back.", "The level (0/−1) is probably shallow, since nearly all of its depth is the correction for the cell's size. This Zn has no valence electron left to give once the defect's charge is −2, so at 0 the further holes are on the host's atoms. Only the nearest neighbours are listed, so longer bonds may be left out."]}, "run_times": {"this_property": ["Our DFT code, r²SCAN single point (8 atoms, 4×4×4 k-mesh): 6 s on 4 vCPUs (Intel Xeon 6975P-C).", "Our DFT code, HSE06 single point with band energies (8 atoms, 5×5×5 k-mesh, bands at 6 k-points): 51 s on 16 vCPUs (AMD EPYC).", "Our DFT code, r²SCAN single point with band energies (8 atoms, 128 k-points, bands at 4 k-points): 5 s on 4 vCPUs (Intel Xeon 6975P-C).", "Our DFT code, r²SCAN DFPT Γ-point phonons, permittivity and Born charges with their ground state (8 atoms, 5×5×5 k-mesh, further k-points of its own for the field's response): 18 s on 16 vCPUs (AMD EPYC).", "pydefect, finite-size charge corrections, 9 runs: 2 to 3 s each on 4 vCPUs (AMD EPYC), summing to 22 s.", "Its runs, timed or not, include those on the perfect crystal, and any on an element, but not those behind its hull of competing phases."]}}